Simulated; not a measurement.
{"formula": "FrPaS3", "space_group": "Pm-3m", "property": "refractive index and optical absorption", "method": {"name": "r²SCAN+rVV10 by independent particles, moved to HSE06's gap, without excitons, local fields, phonons or spin–orbit coupling", "program": "dft", "known_error": "In our tests on 54 crystals with direct gaps over 1.2 eV, it missed the refractive index measured below the gap by 3% on average, while Abbe numbers were about a quarter too high, and absorption near the edge was often only half the measured."}, "notes": ["r²SCAN+rVV10 misplaces the f levels of Pa, so the transitions from or to them are unreliable.", "The onsets share the error of HSE06's gap. In our three tests on gaps that end in an empty f level, HSE06 without spin–orbit coupling lay 0 to 1.1 eV above the measured optical gap.", "The remaining notes are on the crystal's structure and ground state.", "Nearly all the compounds of Fr from which the hull is built are copies of like elements' compounds, so a missing competing phase is likelier than usual.", "Few compounds of Pa have been made, so a missing competing phase is likelier than usual.", "The gap in r²SCAN+rVV10 is typically 20 to 30% too narrow, by our tests.", "With spin–orbit coupling a gap in r²SCAN+rVV10 is usually too narrow, so it needn't be nearer the real one than the gap without."], "caution": "Some of these results are doubtful; see the notes after them.", "values": {"refractive_index_at_long_wavelengths": 2.65, "electronic_permittivity": 7.05, "refractive_index_at_589_nm": 4.02, "abbe_number": null, "onset_of_direct_absorption_at_1_per_μm_eV": 2.08, "onset_above_band_gap_eV": 0.0, "onset_of_direct_absorption_at_10_per_μm_eV": 2.13, "direct_absorption_at_589_nm_per_μm": 4.4, "efficiency_of_an_ideal_solar_cell_0.5_μm_thick_by_direct_absorption_percent": 21.1}, "structure": {"cell": {"a": 5.285}, "sites": [["Fr", "1a", 0, 0, 0], ["Pa", "1b", 0.5, 0.5, 0.5], ["S", "3c", 0, 0.5, 0.5]], "relaxed_in": "r²SCAN+rVV10", "starting_structure": "a guess, made by putting other elements into another crystal's structure, with its cell estimated from like compounds, by learned potentials and a fit to DFT's volumes"}, "ground_state": {"method": "r²SCAN+rVV10", "program": "dft", "energy_above_hull_meV_per_atom": 0, "magnetic_order": "none"}, "notes_on_the_results": {"notes": ["Every transition is moved up by 0.62 eV, which makes the least direct gap 2.08 eV, as in HSE06. That is also its band gap.", "The transition across r²SCAN+rVV10's least direct gap, at R, is allowed: its Kane energy 2|p|²/m is 1.01 eV, as a mean over polarisations. Several states lie at each end, and the Kane energy is summed over those at one end. Another strong transition lies only 0.07 eV higher, and isn't counted.", "Up to 9 eV, the mean ε₂, smoothed by 0.1 eV, has peaks of 8.2 at 2.3 eV, 8.0 at 4.4 eV, 4.9 at 6.0 eV and 5.8 at 8.0 eV.", "Light of 589 nm lies above the direct gap, so the index there is the real part of a complex one, which we haven't tested and which can change fast with the wavelength. The index doesn't rise from 656 nm to 486, where it is 3.21 and 2.73, so it has no Abbe number.", "Sunlight (AM1.5G) offers 13.0 mA/cm² above the band gap of 2.08 eV, of which a film 500 nm thick on a mirror, with no reflection at its front, absorbs 12.9. With only the radiative loss of a perfect absorber with that gap, a film's efficiency would be 21.1%.", "Spin–orbit coupling, which is left out, narrows the least direct gap by 0.25 eV, and may move the onsets by as much. The absorption at 589 nm could then be much stronger."]}, "run_times": {"this_property": ["HSE06 single point with band energies (5 atoms, 5×5×5 k-mesh, bands at 3 k-points): 2.1 min on 16 vCPUs (Intel Xeon).", "r²SCAN+rVV10 single point with independent-particle optics, 2 runs (5 atoms, 108 k-points): 10 s (1 k-point for the optics, 21 empty bands) and 41 s (39 empty bands, k·p interpolation between the k-points) on 4 vCPUs (Intel Xeon).", "Together these used 38 vCPU-minutes."]}}